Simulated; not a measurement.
{"defect": "Sn in place of Ga", "passivant": "H", "place": "6.9 Å into the amorphous InGaZnO₄ from interface 1, amorphous InGaZnO₄ under amorphous Al₂O₃", "stack": "amorphous Al₂O₃ on amorphous InGaZnO₄", "series": ["H beside Sn on the Ga site of amorphous InGaZnO₄ in a stack of amorphous Al₂O₃ on amorphous InGaZnO₄, by its depth at interface 1, amorphous InGaZnO₄ under amorphous Al₂O₃"], "model": "The clean cell has 270 atoms and is 11.0 × 11.0 Å in the plane. It repeats 14 Å of amorphous InGaZnO₄ and 11 Å of amorphous Al₂O₃, with no vacuum. The periodic stack has 14 Å of amorphous InGaZnO₄ and 11 Å of amorphous Al₂O₃, with two abrupt interfaces and no hydrogen. Both glasses were melted and quenched together, with walls to keep their cations from mixing, on the learned potential NEP89, and then annealed on the learned potential PET-MAD, while a restraint kept the layers from polarising along the normal. This one was chosen from 8 that r²SCAN relaxed, by their energies, gaps, built-in fields and odd coordinations. r²SCAN aged it by keeping whichever of 630 local disturbances lowered it, and relaxed its atoms and its period at a fixed area. The disorder of so small a cell leaves a built-in field of about 0.4 V/nm in the amorphous InGaZnO₄, in r²SCAN. It is one model of many possible local structures.", "method": "Plane-wave PAW DFT in our DFT code, with waves that fade out about a cutoff of 510 eV and end at 561, the one k-point (¼, ¼, ¼) and 0.01 eV of Gaussian smearing. The meta-GGA r²SCAN and the screened hybrid HSE06 each relaxed all the atoms, at a fixed lattice. The learned potential PET-MAD, which knows no charge, relaxed 46 starts of the bare defect and 80 with the passivant, and proposed their forms. Rough neutral single points, and then the relaxed states' orbitals, suggested which charges could be stable with the Fermi level between about 0.0 and 2.9 eV on HSE06's scale below. No charge past ±4 was tried, nor past ±2 in a cell that differs from the clean one only by an O atom or an added H. r²SCAN relaxed the likeliest forms, and any that were built by rule, with the charge +1 or 0 when bare and +2, +1 or 0 with the passivant. In each charge that the bare defect or the passivated one held, it also relaxed any new form among the lowest two that another learned potential found from those forms and 32 or more distortions. For the bare and the passivated defect that search had two rounds, whose starts and forms are counted together, repeats included. The second had more and other distortions, and handed up to twice as many forms to r²SCAN. HSE06 relaxed the lowest of them, and further starts. Each charge's lowest state was then solved again with a free spin and a search for lower electronic states. A charge counts only if it stays at the defect, and its periodic images are removed by this study's own solution of Komsa and Pasquarello's model for layered dielectrics. The single points are only of the charges that HSE06 holds. So small a cell can't show a shallow level. A layer's band edges are calculated apart, in the same functional on a k-mesh, and lined up by the potential at its inner atoms. They are the bulk material's, and lack a thin layer's confinement, though a monolayer's are those of the lone sheet. A crystal's have r²SCAN's shift from spin–orbit coupling, which nothing else has, and a glass's lie in the tails of its bands. No energy has vibrations or temperature.", "known_errors": "Against 10 measured activation energies of H₂'s reaction with dangling bonds and of the H's loss, with zero-point terms, HSE06 was 0.35 eV off on average (16% of their size). That missed our marks, but beat predicting no change between like cases. The others' mean misses were: HISS 0.36 eV (17%), r²SCAN 0.39 eV (18%). At the Si and Ge of a channel, its barriers counted from H₂ in the gas were on average 0.33 eV too low (21%), and its energies to free an H atom 0.48 eV too high (18%). Some of the measured barriers count from H₂ dissolved in the oxide, which could move that first error by 0.1 eV (6%) either way. Those are all in Si, SiGe, SiC or SiO₂, and no other material's, passivant's or step's energy was checked. r²SCAN's anharmonic X–H stretches were on average 2.6% from 12 measured ones, some of them on free surfaces. That failed our check, as it did no better between like cases than predicting no change. Against 10 measured levels of dangling bonds at Si and SiC under SiO₂, HSE06 was 0.58 eV off on average (28% of the gap). That failed our check, as it did no better between like cases than predicting no change. On Si its +1/0 levels were on average 0.31 eV too low (28%), and its 0/−1 levels 0.13 eV too high (12%). On SiC those of a C adatom over a second-layer C, which may not be the measured centre, were 2.01 eV too high (62%). Against 46 measured levels of main-group defects in bulk crystals, placed in the middle of such stacks' channels, HSE06 gave a value for 43, and was 0.13 eV off on average (7% of the gap). That missed our marks, but beat predicting no change between like cases. Against 24 measured levels of transition metals placed likewise, HSE06 was 0.18 eV off on average (13% of the gap). That passed our check. Against 9 measured levels in insulators, which are less surely assigned, HSE06 gave a value for 7, and was 0.54 eV off on average (8% of the insulator's calculated gap), mostly too low. That missed our marks, but beat predicting no change between like cases. Against 36 measured valence offsets at insulators, HSE06 was 0.73 eV off on average (36% of their size), mostly too low. That missed our marks, but beat predicting no change between like cases. HSE06's isotropic hyperfine couplings were a median of 22% from 9 measured ones. That missed our marks, but beat predicting no change between like cases. This stack's HSE06 barrier for holes from amorphous InGaZnO₄ into amorphous Al₂O₃, as a mean over its interfaces, is 1.21 eV (127%) under one laboratory's measurement, and has the opposite sign, so which side's band edge is the higher is probably wrong here. A 4×4 k-mesh moved r²SCAN's formation energies of seven defects by up to 0.03 eV (about 1%) in a stack on Si that is 12 Å wide, and a Si vacancy's by 0.18 eV (about 5%) in one of 11 Å. The search for forms had one round unless the method says two, and it can miss a lower one, above all in a glass. After one round, a harder search put some charge over 0.1 eV lower in r²SCAN in 18 of 70 random defects, by 0.55 eV on average (19% of those formation energies) and up to 1.3. After two, a third round did so in 8 of 50 others, by 0.47 eV on average (23% of those formation energies) and up to 1.0. A state with fewer than two unpaired electrons had our DFT code's light search for lower electronic states, and its standard one lowered none of 180 such states. In 139 defects, VASP's r²SCAN levels on the same structures differed by 0.02 eV on average (0.8% of the first layer's HSE06 gap). In 73 cases drawn at random, a wider search from another seed found a passivated form over 0.1 eV lower in r²SCAN for 21, by up to 3.44 eV (74% of its binding energy). In 69 cases, VASP's r²SCAN binding energy on the same structures differed by 0.03 eV on average (0.5%).", "notes": ["The lone interstitial: In HSE06's charge +1 it brings the new bonds Ga18–O129, In24–O110, In24–O231, In37–O72, In37–O218, In39–O117, Zn41–O258, Zn43–O85, Zn44–O104 and O90–H271. In HSE06's charge +1 the stack has rebonded well beyond the defect, and an atom over 5 Å away has moved by over 1 Å. Its energy and levels include that rearrangement.", "In HSE06 the valence band of amorphous Al₂O₃ reaches into the gap of amorphous InGaZnO₄, to 0.46 eV, so a level or a Fermi level under that lies in that band.", "Bare: None of the other charges that were tried gave HSE06 a deep level in that range. This cell can't show a shallow level.", "With the passivant: In HSE06 these atoms have left their sites in the clean stack, by up to 1.7 Å: in charge +2, Zn41. The energies and levels of such a charge include that rearrangement.", "With the passivant: Other charges were tried only in r²SCAN, which gave none that HSE06 took up. This cell can't show a shallow level.", "With the passivant: In charge +2 it lies 4.6 Å into the amorphous InGaZnO₄ from interface 1, amorphous InGaZnO₄ under amorphous Al₂O₃."], "conventions": "Edges, levels and orbitals count from each functional's own valence edge of amorphous InGaZnO₄, where that layer comes nearest to the bare defect, though a lone interstitial inside that layer counts from the edge at its own place. A built-in field makes that edge vary with depth, which moves any energy that changes the charge. A binding energy is what it takes to remove the passivant, and a reaction energy is negative where passivation gives energy off. An energy at an edge or at mid-gap has the Fermi level there in amorphous InGaZnO₄, and each defect in its lowest held charge. Atoms keep their numbers in the clean stack, added ones follow those, and z runs across the layers. Each near atom is at its periodic image nearest the defect, so a bond may cross the cell's edge. An IAO charge is an atom's charge in our DFT code's intrinsic atomic orbitals.", "band_edges_eV": {"HSE06": {"amorphous InGaZnO₄": {"valence": 0.0, "conduction": 2.62}, "amorphous Al₂O₃": {"valence": 0.46, "conduction": 5.9}}, "HISS": {"amorphous InGaZnO₄": {"valence": 0.0, "conduction": 3.55}, "amorphous Al₂O₃": {"valence": 0.39, "conduction": 6.9}}, "TASK": {"amorphous InGaZnO₄": {"valence": 0.0, "conduction": 2.47}, "amorphous Al₂O₃": {"valence": 0.37, "conduction": 6.49}}, "r²SCAN": {"amorphous InGaZnO₄": {"valence": 0.0, "conduction": 1.51}, "amorphous Al₂O₃": {"valence": 0.43, "conduction": 4.8}}}, "binding_energy_eV": {"against a free H atom": {"at the valence edge": {"HSE06": 5.83, "HISS": 6.39, "r²SCAN": 5.04}, "at mid-gap": {"HSE06": 4.52, "HISS": 4.61, "r²SCAN": 4.28}, "at the conduction edge": {"HSE06": 3.21, "HISS": 2.84, "r²SCAN": 3.53}}}, "reaction_energy_at_mid-gap_eV": {"exchanging atoms with H₂ molecules": {"HSE06": -2.25, "HISS": -2.35, "r²SCAN": -1.95}}, "effect on the gap of amorphous InGaZnO₄": {"bare, it has the charge +1 across the gap, as a fixed charge or an ionised donor; with the passivant, it has the charge +2 across the gap, as a fixed charge or an ionised donor": ["HSE06", "HISS", "r²SCAN"]}, "lowest_held_charges_as_the_Fermi_level_rises_through_that_gap": {"bare": {"HSE06": ["+1"], "HISS": ["+1"], "TASK": ["+1"], "r²SCAN": ["+1"]}, "passivated": {"HSE06": ["+2"], "HISS": ["+2"], "r²SCAN": ["+2"]}}, "charge_transition_levels_eV": {"bare": "No deep level was found.", "passivated": "No deep level was found."}, "agreement_of_the_functionals": {"spread_of_the_binding_energy_at_mid-gap": "0.33 eV, or 7% of HSE06's binding energy", "all_give_the_reaction_with_the_elements_one_sign": true, "all_give_one_effect_on_the_gap": true}, "bare_at_mid-gap_in_HSE06": [{"charge": "+1", "net_spin_moment_mu_B": 0, "atoms": [{"atom": "Sn271", "bonds_angstrom": {"O248": 1.962, "O68": 2.035, "O72": 2.106, "O81": 2.144, "O91": 2.153, "O265": 2.154}, "iao_charge": 1.64}, {"atom": "In22", "bonds_angstrom": {"O203": 2.081, "O231": 2.108, "O131": 2.147, "O64": 2.168, "O77": 2.203}, "iao_charge": 1.25, "iao_charge_in_the_clean_stack": 1.23}, {"atom": "O65", "bonds_angstrom": {"Ga19": 1.815, "Zn46": 1.958, "In35": 2.097}, "bond_angles_degrees": [103.0, 122.1, 134.9], "iao_charge": -0.97, "iao_charge_in_the_clean_stack": -0.95}, {"atom": "In24", "bonds_angstrom": {"O195": 2.002, "O263": 2.063, "O132": 2.108, "O91": 2.218, "O110": 2.366}, "iao_charge": 1.16, "iao_charge_in_the_clean_stack": 1.16}, {"atom": "O248", "bonds_angstrom": {"Zn41": 1.949, "Zn54": 1.953, "Sn271": 1.962}, "bond_angles_degrees": [93.9, 95.6, 147.5], "iao_charge": -1.14, "iao_charge_in_the_clean_stack": -1.03}, {"atom": "In35", "bonds_angstrom": {"O231": 2.072, "O109": 2.086, "O65": 2.097, "O126": 2.099, "O256": 2.172}, "iao_charge": 1.18, "iao_charge_in_the_clean_stack": 1.18}, {"atom": "O91", "bonds_angstrom": {"Zn52": 1.978, "Zn42": 2.001, "Sn271": 2.153, "In24": 2.218}, "bond_angles_degrees": [89.5, 94.6, 110.3, 110.7, 126.4, 129.1], "iao_charge": -1.09, "iao_charge_in_the_clean_stack": -1.11}, {"atom": "In37", "bonds_angstrom": {"O203": 2.083, "O261": 2.105, "O242": 2.128, "O68": 2.2, "O218": 2.325}, "iao_charge": 1.19, "iao_charge_in_the_clean_stack": 1.18}], "new_bonds_angstrom": {"In24–O110": 2.37, "In37–O218": 2.32, "In39–O117": 2.18, "O68–Sn271": 2.04, "O72–Sn271": 2.11, "O81–Sn271": 2.14, "O91–Sn271": 2.15, "O248–Sn271": 1.96, "O265–Sn271": 2.15}, "broken_bonds_angstrom": {"In22–O65": 3.12, "In24–O248": 3.53, "In35–O91": 3.66, "In37–O100": 3.15, "In39–O72": 3.4}, "largest_move_of_a_host_atom_angstrom": {"within 5 Å": 0.92, "beyond": 0.51}, "included_correction_for_periodic_images_eV": 0.03}], "passivated_in_HSE06": [{"charge": "+2", "net_spin_moment_mu_B": 0, "atoms": [{"atom": "Sn271", "bonds_angstrom": {"O248": 1.972, "O68": 2.045, "O81": 2.083, "O72": 2.098, "O91": 2.162, "O265": 2.255}, "iao_charge": 1.69}, {"atom": "H272", "bonds_angstrom": {"O90": 0.987}, "iao_charge": 0.37}, {"atom": "Ga10", "bonds_angstrom": {"O81": 1.842, "O132": 1.869, "O104": 1.923, "O263": 2.093, "O74": 2.14}, "iao_charge": 0.99, "iao_charge_in_the_clean_stack": 0.95}, {"atom": "O129", "bonds_angstrom": {"Ga13": 1.883, "Ga18": 2.066, "Zn60": 2.082, "Zn53": 2.113}, "bond_angles_degrees": [86.8, 89.0, 89.5, 93.4, 157.0, 175.4], "iao_charge": -1.04, "iao_charge_in_the_clean_stack": -1.01}, {"atom": "In22", "bonds_angstrom": {"O203": 2.076, "O131": 2.163, "O64": 2.17, "O231": 2.184, "O77": 2.224}, "iao_charge": 1.26, "iao_charge_in_the_clean_stack": 1.23}, {"atom": "O65", "bonds_angstrom": {"Ga19": 1.823, "Zn46": 1.98, "In35": 2.098}, "bond_angles_degrees": [101.1, 121.1, 135.9], "iao_charge": -0.95, "iao_charge_in_the_clean_stack": -0.95}, {"atom": "In24", "bonds_angstrom": {"O195": 2.052, "O263": 2.106, "O132": 2.189, "O91": 2.201, "O110": 2.285}, "iao_charge": 1.15, "iao_charge_in_the_clean_stack": 1.16}, {"atom": "O248", "bonds_angstrom": {"Zn41": 1.901, "Zn54": 1.966, "Sn271": 1.972}, "bond_angles_degrees": [97.5, 117.6, 140.8], "iao_charge": -1.15, "iao_charge_in_the_clean_stack": -1.03}], "new_bonds_angstrom": {"Ga10–O74": 2.14, "Ga18–O129": 2.07, "In24–O110": 2.29, "In37–O218": 2.32, "In39–O117": 2.14, "Zn41–O258": 2.08, "Zn43–O85": 2.05, "Zn44–O104": 2.16, "O68–Sn271": 2.04, "O72–Sn271": 2.1, "O81–Sn271": 2.08, "O90–H272": 0.99, "O91–Sn271": 2.16, "O248–Sn271": 1.97, "O265–Sn271": 2.26}, "broken_bonds_angstrom": {"Ga10–O129": 3.19, "In22–O65": 2.96, "In24–O248": 4.04, "In31–O117": 2.61, "In35–O91": 3.64, "In37–O100": 3.25, "In38–O138": 2.69, "In39–O72": 3.49, "Zn41–O81": 3.49, "Zn41–O90": 3.58, "Zn43–O104": 3.11}, "largest_move_of_a_host_atom_angstrom": {"within 5 Å": 1.69, "beyond": 0.75}, "included_correction_for_periodic_images_eV": 0.18, "near_atoms_angstrom": {"O90": [-0.53, -1.11, 1.31], "Ga2": [-1.83, -0.06, 0.44], "O81": [1.22, 1.5, -0.47], "O72": [-1.52, 0.73, -1.21], "O248": [0.61, -1.31, -1.71], "H272": [-0.36, -0.6, 2.14], "Sn271": [0.36, 0.6, -2.14], "O102": [-2.07, 1.29, 1.72], "Zn41": [2.23, -1.82, -0.85], "Ga10": [3.03, 1.4, -0.15], "Zn53": [0.86, 3.21, 0.33], "O74": [2.68, 1.17, 1.95], "In40": [0.59, -2.89, 2.01], "O132": [3.51, -0.22, -0.96], "Zn54": [-0.75, -2.03, -2.93], "O119": [-0.22, 0.15, 3.68], "O68": [0.21, 2.5, -2.88], "O265": [-0.98, -0.17, -3.78], "Ga12": [1.59, 1.04, 3.59], "O91": [1.89, 0.49, -3.66], "Ga7": [-1.99, 0.84, 3.55], "O263": [3.46, 2.34, -1.97], "O105": [0.0, -2.53, 4.03], "Zn60": [2.0, 3.71, -2.27], "In24": [3.98, 0.55, -2.95], "O203": [-2.81, 1.99, -3.71], "Al169": [-0.08, -1.11, 4.99], "O129": [2.37, 4.51, -0.38], "Zn52": [1.06, 2.06, -4.6], "O104": [4.84, 1.84, 0.33], "O110": [-4.94, 0.66, -2.02], "Ga18": [2.07, -5.29, 1.27], "O195": [4.31, -1.33, -3.7], "Ga13": [3.63, -5.32, -1.15], "In22": [-4.16, 2.77, -5.08], "O64": [-5.11, 3.76, -3.41], "O231": [5.22, 1.31, -5.0], "In35": [3.77, 1.84, -6.47], "O77": [-2.92, 2.22, -6.85], "O131": [-4.63, 4.79, -5.68], "O65": [5.1, 3.14, -7.45], "Ga19": [5.13, 4.92, -7.06], "Zn46": [-4.86, 3.1, -9.13]}}], "hydrogen's_vibrations_in_r²SCAN": {"charge": "+2", "stretches_with_only_that_bond's_atoms_moving_per_cm": [{"bond": "O90–H272", "length_angstrom": 0.992, "with_H": {"harmonic": 3189, "anharmonic_fundamental": 2846}, "with_D": {"harmonic": 2322, "anharmonic_fundamental": 2143}}], "harmonic_modes_of_its_H_with_all_other_atoms_held_per_cm": [728, 1318, 3092], "their_zero_point_energy_eV": {"H": 0.319, "D": 0.225}}, "higher_forms_with_the_passivant": {"charge +2": {"r²SCAN": [{"eV_higher": 0.78, "net_spin_moment_mu_B": 0, "new_bonds_angstrom": {"In24–O110": 2.32, "In37–O218": 2.35, "In39–O117": 2.17, "Zn41–O78": 2.05, "Zn56–O224": 2.28, "O68–Sn271": 2.07, "O72–Sn271": 2.07, "O81–Sn271": 2.26, "O81–H272": 0.98, "O91–Sn271": 2.12, "Al146–O213": 2.21, "O248–Sn271": 1.98, "O265–Sn271": 2.16}, "broken_bonds_angstrom": {"In22–O65": 3.02, "In24–O248": 3.68, "In35–O91": 3.72, "In37–O100": 3.09, "In39–O72": 3.4, "In40–O103": 2.76, "Zn41–O81": 3.61, "Zn41–O132": 3.31}}, {"eV_higher": 0.86, "net_spin_moment_mu_B": 0, "new_bonds_angstrom": {"In24–O110": 2.3, "In37–O218": 2.35, "In39–O117": 2.18, "Zn41–O74": 2.28, "O68–Sn271": 2.05, "O72–Sn271": 2.07, "O81–Sn271": 2.12, "O91–Sn271": 2.11, "O248–Sn271": 2.07, "O248–H272": 0.97, "O265–Sn271": 2.15}, "broken_bonds_angstrom": {"In22–O65": 2.96, "In24–O248": 3.85, "In35–O91": 3.77, "In37–O100": 2.94, "In39–O72": 3.42, "Zn41–O248": 2.57}}, {"eV_higher": 0.94, "net_spin_moment_mu_B": 0, "new_bonds_angstrom": {"In24–O110": 2.37, "In37–O218": 2.23, "In39–O117": 2.17, "O68–Sn271": 2.05, "O72–Sn271": 2.13, "O81–Sn271": 2.13, "O91–Sn271": 2.15, "O203–H272": 0.97, "O248–Sn271": 1.97, "O265–Sn271": 2.19}, "broken_bonds_angstrom": {"In24–O248": 3.52, "In35–O91": 3.64, "In37–O100": 3.15, "In39–O72": 3.4}}, {"eV_higher": 1.09, "net_spin_moment_mu_B": 0, "new_bonds_angstrom": {"In24–O110": 2.37, "In25–O204": 2.43, "In39–O117": 2.14, "Zn53–O74": 2.06, "O68–Sn271": 2.06, "O72–Sn271": 2.09, "O81–Sn271": 2.11, "O91–Sn271": 2.19, "O218–H272": 0.97, "O248–Sn271": 1.99, "O265–Sn271": 2.17}, "broken_bonds_angstrom": {"Ga3–O74": 2.74, "In24–O248": 3.65, "In25–O117": 2.76, "In35–O91": 3.5, "In39–O72": 3.17}}, {"eV_higher": 1.19, "net_spin_moment_mu_B": 0, "new_bonds_angstrom": {"In24–O110": 2.33, "In39–O117": 2.18, "O68–Sn271": 2.03, "O72–Sn271": 2.26, "O72–H272": 0.99, "O81–Sn271": 2.11, "O91–Sn271": 2.14, "O248–Sn271": 1.96, "O265–Sn271": 2.17}, "broken_bonds_angstrom": {"In24–O248": 3.71, "In35–O91": 3.57, "In39–O72": 3.28}}, {"eV_higher": 1.58, "net_spin_moment_mu_B": 0, "new_bonds_angstrom": {"In24–O110": 2.24, "In39–O104": 2.24, "Zn53–O74": 2.03, "O68–Sn271": 2.06, "O72–Sn271": 2.11, "O81–Sn271": 2.1, "O91–Sn271": 2.19, "O218–H272": 0.97, "O248–Sn271": 1.99, "O265–Sn271": 2.13}, "broken_bonds_angstrom": {"Ga3–O74": 2.7, "Ga10–O104": 3.38, "In24–O248": 3.75, "In35–O91": 3.55, "In39–O72": 2.88, "In40–O103": 2.77, "Zn41–O132": 2.71}}, {"eV_higher": 1.67, "net_spin_moment_mu_B": 0, "new_bonds_angstrom": {"In24–O110": 2.37, "In37–O64": 2.48, "In39–O117": 2.26, "O68–Sn271": 2.15, "O68–H272": 1.0, "O72–Sn271": 2.05, "O81–Sn271": 2.07, "O91–Sn271": 2.19, "O248–Sn271": 1.99, "O265–Sn271": 2.17}, "broken_bonds_angstrom": {"In24–O248": 3.49, "In35–O91": 3.54, "In39–O72": 3.23, "Zn41–O81": 2.68, "Zn60–O68": 2.88}}]}}, "charges_tried_and_not_held_with_the_passivant": {"r²SCAN": {"+1": "an electron lay in the stack's own empty states, wholly or in part"}}, "run_times": ["r²SCAN relaxation in our DFT code, 56 runs (270 to 271 atoms): 71 to 566 s each on 16 vCPUs (AMD EPYC, Intel Xeon).", "search of the defect's forms with the learned potential PET-MAD, 6 runs (270 to 271 atoms): 265 to 868 s each on 16 vCPUs (AMD EPYC, Intel Xeon).", "r²SCAN single point with a search for lower states in our DFT code, 8 runs (270 to 271 atoms): 125 to 310 s each on 16 vCPUs (AMD EPYC, Intel Xeon).", "r²SCAN rough single points on the proposed forms in our DFT code, 18 runs (270 to 271 atoms): 40 to 325 s each on 16 vCPUs (AMD EPYC, Intel Xeon).", "relaxations with a learned potential, and not DFT, 11 runs (270 to 271 atoms): 8 to 25 s each on one shared H100.", "HSE06 relaxation in our DFT code, 6 runs (270 to 271 atoms): 19 to 95 s each on one H200.", "HSE06 single point with a search for lower states in our DFT code, 4 runs (270 to 271 atoms): 35 to 44 s each on one H200.", "HISS single point with a search for lower states in our DFT code (270 atoms): 52 s on one H200.", "HISS single point with a search for lower states in our DFT code (270 atoms): 63 s on one H100.", "TASK single point with a search for lower states in our DFT code, 2 runs (270 atoms): 129 to 154 s each on 16 vCPUs (AMD EPYC).", "HSE06 relaxation in our DFT code (271 atoms): 520 s on 16 vCPUs (Intel Xeon).", "HSE06 single point with a search for lower states in our DFT code (271 atoms): 2,002 s on 32 vCPUs (Intel Xeon).", "HISS single point with a search for lower states in our DFT code (271 atoms): 977 s on 32 vCPUs (Intel Xeon).", "r²SCAN displacements of hydrogen in our DFT code (271 atoms): 724 s on 16 vCPUs (Intel Xeon)."]}